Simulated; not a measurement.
{"series": "CO₂ through openings in monolayer h-BN", "what_changes": "the opening", "about": "These values are gathered from the members' own records, and the series may have further members that aren't given here. A pair of members is compared in the methods that have both. The methods disagree on it if two put it in opposite orders, each by more than any stated margin, and it's otherwise too close to tell if one is within that margin. Signs are counted likewise. A percentage is null where the mean size is within the margin. Agreement between methods doesn't show that they're right.", "quantities": [{"quantity": "the highest saddle on the lowest way through that was found, over the free gas and the empty sheet (negative where it's no barrier to a molecule that comes from the gas), in eV", "methods_and_checks": ["Plane-wave PAW DFT in VASP 6.6.1, on a neutral, free-standing sheet. r²SCAN+rVV10 (in TaS₂ and NbS₂, rev-vdW-DF2) relaxed the minima and paths, which the learned potential PET-MAD-S 1.6 proposed, and the other functionals are single points at its structures. Energies are static, with no zero-point terms. This kind missed four of its five marks against measurements, in r²SCAN+rVV10, one of them only for want of two rates. The barriers out of bilayer silica's cage for Ar, Kr and Xe are 1% under, 11% over and 22% over those that we infer from release temperatures on Ru (Zhong et al., Adv. Funct. Mater. 29, 1806583), so their rise from Ar to Xe is 57% too steep. Ten wells on graphene are 19% deeper in all than values scaled from graphite's, and neon's twice as deep. Three wells' heights are within 4%. Of twelve measured limits on rates through perfect sheets, ten are met, and for two we have no rate. We found no measured barrier for a known vacancy, boundary or hole, so those are unchecked. The search can miss a lower path or minimum. Eight random cases were searched again, harder and from another seed: seven gave the same within 2 meV, and one a top 16% higher. In cells 1.8 times as large, three cases on graphene and h-BN had tops and wells within 7%. The other functionals are at the main one's lattice constant, so part of their spread is strain. In graphene and h-BN, RPBE gains about 0.8 eV for each Å by which the sheet's bonds lengthen in all, which can be most of a low barrier, and rev-vdW-DF2 a third of that. On the chalcogenides that turns the relaxations' noise into up to 0.01 eV, or all of helium's well. "], "members": [{"member": "a four-atom hole (one N and its three neighbours) whose 6 rim atoms are replaced by O", "note": "At the top the sheet's bonds are 0.11 Å shorter in all than when it is empty. By a fit across our cases, that alone raises RPBE+D3(0)'s value by about 0.1 eV, as the sheet isn't at its own lattice constant, so the spread here isn't that of the fully relaxed methods.", "r²SCAN+rVV10": 0.32, "HSE06+D3(BJ)": 0.48, "rev-vdW-DF2": 0.48, "RPBE+D3(0)": 0.65}, {"member": "a six-atom hole (one ring) whose 6 rim atoms each carry one H", "note": "There is no barrier to give, as no path gave a reliable top. On the quicker settings the roughly relaxed images of one rise to about +1.06 eV from the free gas, though they may have skipped a higher point, or lie over a lower way. The search met a minimum in which the gas has bonded to the sheet, 0.71 eV under the free gas in r²SCAN+rVV10, which includes any change in the sheet's own form. The barrier to that wasn't calculated. At the bonded minimum the guest has pulled one of the sheet's atoms from its place."}, {"member": "a triangular nine-atom hole (six B and three N) whose 9 rim atoms each carry one H", "note": "In r²SCAN+rVV10 the top lies under the free gas, so it's a barrier only to a molecule that has settled in a well. At the top the sheet's bonds are 0.10 Å longer in all than when it is empty. By a fit across our cases, that alone lowers RPBE+D3(0)'s value by about 0.1 eV, as the sheet isn't at its own lattice constant, so the spread here isn't that of the fully relaxed methods.", "r²SCAN+rVV10": -0.1, "HSE06+D3(BJ)": -0.011, "rev-vdW-DF2": -0.053, "RPBE+D3(0)": -0.133}, {"member": "a ten-atom hole (two fused rings) whose 8 rim atoms each carry one H", "note": "At the top the sheet's bonds are 0.30 Å longer in all than when it is empty. By a fit across our cases, that alone lowers RPBE+D3(0)'s value by about 0.2 eV, as the sheet isn't at its own lattice constant, so the spread here isn't that of the fully relaxed methods.", "r²SCAN+rVV10": 0.024, "HSE06+D3(BJ)": 0.178, "rev-vdW-DF2": 0.032, "RPBE+D3(0)": -0.098}, {"member": "a 13-atom hole (the three rings about one B) whose 9 rim atoms each carry one H", "note": "In r²SCAN+rVV10 the top lies under the free gas, so it's a barrier only to a molecule that has settled in a well. At the top the sheet's bonds are 0.15 Å longer in all than when it is empty. By a fit across our cases, that alone lowers RPBE+D3(0)'s value by about 0.1 eV, as the sheet isn't at its own lattice constant, so the spread here isn't that of the fully relaxed methods.", "r²SCAN+rVV10": -0.171, "HSE06+D3(BJ)": -0.104, "rev-vdW-DF2": -0.148, "RPBE+D3(0)": -0.247}, {"member": "a 16-atom hole (four rings, fused as in pyrene) whose 10 rim atoms each carry one H", "note": "In r²SCAN+rVV10 the top lies under the free gas, so it's a barrier only to a molecule that has settled in a well. At the top the sheet's bonds are 0.08 Å longer in all than when it is empty. By a fit across our cases, that alone lowers RPBE+D3(0)'s value by about 0.1 eV, as the sheet isn't at its own lattice constant, so the spread here isn't that of the fully relaxed methods.", "r²SCAN+rVV10": -0.167, "HSE06+D3(BJ)": -0.132, "rev-vdW-DF2": -0.151, "RPBE+D3(0)": -0.214}, {"member": "a triangular 16-atom hole (ten B and six N) whose 12 rim atoms are replaced by O", "note": "In r²SCAN+rVV10 the path's images show no hump of over 0.02 eV, so no saddle was climbed."}], "agreement": {"margin": 0.05, "all methods": {"on_each_member's_sign": {"agree": 3, "disagree": 1, "too_close_to_tell": 1}, "on_each_pair's_order": {"agree": 8, "disagree": 0, "too_close_to_tell": 2}}, "HSE06+D3(BJ) against r²SCAN+rVV10": {"on_each_member's_sign": {"agree": 3, "disagree": 0, "too_close_to_tell": 2}, "on_each_pair's_order": {"agree": 9, "disagree": 0, "too_close_to_tell": 1}, "mean_difference": 0.101, "mean_absolute_difference_as_percent_of_the_mean_size": 64.6, "mean_absolute_difference_in_changes_between_members_as_percent_of_their_mean_size": 28.7}, "rev-vdW-DF2 against r²SCAN+rVV10": {"on_each_member's_sign": {"agree": 4, "disagree": 0, "too_close_to_tell": 1}, "on_each_pair's_order": {"agree": 9, "disagree": 0, "too_close_to_tell": 1}, "mean_difference": 0.0508, "mean_absolute_difference_as_percent_of_the_mean_size": 32.5, "mean_absolute_difference_in_changes_between_members_as_percent_of_their_mean_size": 28.6}, "RPBE+D3(0) against r²SCAN+rVV10": {"on_each_member's_sign": {"agree": 4, "disagree": 0, "too_close_to_tell": 1}, "on_each_pair's_order": {"agree": 8, "disagree": 0, "too_close_to_tell": 2}, "mean_difference": 0.0104, "mean_absolute_difference_as_percent_of_the_mean_size": 77.7, "mean_absolute_difference_in_changes_between_members_as_percent_of_their_mean_size": 80.7}}}, {"quantity": "the lowest unbonded minimum that was found at the opening before any hump of the way through, from above, over the free gas and the empty sheet (negative where it binds), in eV", "methods_and_checks": ["Plane-wave PAW DFT in VASP 6.6.1, on a neutral, free-standing sheet. r²SCAN+rVV10 (in TaS₂ and NbS₂, rev-vdW-DF2) relaxed the minima and paths, which the learned potential PET-MAD-S 1.6 proposed, and the other functionals are single points at its structures. Energies are static, with no zero-point terms. This kind missed four of its five marks against measurements, in r²SCAN+rVV10, one of them only for want of two rates. The barriers out of bilayer silica's cage for Ar, Kr and Xe are 1% under, 11% over and 22% over those that we infer from release temperatures on Ru (Zhong et al., Adv. Funct. Mater. 29, 1806583), so their rise from Ar to Xe is 57% too steep. Ten wells on graphene are 19% deeper in all than values scaled from graphite's, and neon's twice as deep. Three wells' heights are within 4%. Of twelve measured limits on rates through perfect sheets, ten are met, and for two we have no rate. We found no measured barrier for a known vacancy, boundary or hole, so those are unchecked. The search can miss a lower path or minimum. Eight random cases were searched again, harder and from another seed: seven gave the same within 2 meV, and one a top 16% higher. In cells 1.8 times as large, three cases on graphene and h-BN had tops and wells within 7%. The other functionals are at the main one's lattice constant, so part of their spread is strain. In graphene and h-BN, RPBE gains about 0.8 eV for each Å by which the sheet's bonds lengthen in all, which can be most of a low barrier, and rev-vdW-DF2 a third of that. On the chalcogenides that turns the relaxations' noise into up to 0.01 eV, or all of helium's well. "], "members": [{"member": "a four-atom hole (one N and its three neighbours) whose 6 rim atoms are replaced by O", "r²SCAN+rVV10": -0.253, "HSE06+D3(BJ)": -0.203, "rev-vdW-DF2": -0.21, "RPBE+D3(0)": -0.19}, {"member": "a six-atom hole (one ring) whose 6 rim atoms each carry one H", "r²SCAN+rVV10": -0.202, "HSE06+D3(BJ)": -0.146, "rev-vdW-DF2": -0.165, "RPBE+D3(0)": -0.181}, {"member": "a triangular nine-atom hole (six B and three N) whose 9 rim atoms each carry one H", "r²SCAN+rVV10": -0.3, "HSE06+D3(BJ)": -0.27, "rev-vdW-DF2": -0.26, "RPBE+D3(0)": -0.28}, {"member": "a ten-atom hole (two fused rings) whose 8 rim atoms each carry one H", "r²SCAN+rVV10": -0.228, "HSE06+D3(BJ)": -0.174, "rev-vdW-DF2": -0.201, "RPBE+D3(0)": -0.238}, {"member": "a 13-atom hole (the three rings about one B) whose 9 rim atoms each carry one H", "r²SCAN+rVV10": -0.247, "HSE06+D3(BJ)": -0.213, "rev-vdW-DF2": -0.218, "RPBE+D3(0)": -0.261}, {"member": "a 16-atom hole (four rings, fused as in pyrene) whose 10 rim atoms each carry one H", "r²SCAN+rVV10": -0.235, "HSE06+D3(BJ)": -0.215, "rev-vdW-DF2": -0.218, "RPBE+D3(0)": -0.26}, {"member": "a triangular 16-atom hole (ten B and six N) whose 12 rim atoms are replaced by O", "r²SCAN+rVV10": -0.293, "HSE06+D3(BJ)": -0.243, "rev-vdW-DF2": -0.239, "RPBE+D3(0)": -0.222}], "agreement": {"margin": 0.02, "all methods": {"on_each_member's_sign": {"agree": 7, "disagree": 0}, "on_each_pair's_order": {"agree": 8, "disagree": 3, "too_close_to_tell": 10}}, "HSE06+D3(BJ) against r²SCAN+rVV10": {"on_each_member's_sign": {"agree": 7, "disagree": 0}, "on_each_pair's_order": {"agree": 15, "disagree": 0, "too_close_to_tell": 6}, "mean_difference": 0.042, "mean_absolute_difference_as_percent_of_the_mean_size": 16.7, "mean_absolute_difference_in_changes_between_members_as_percent_of_their_mean_size": 38.9}, "rev-vdW-DF2 against r²SCAN+rVV10": {"on_each_member's_sign": {"agree": 7, "disagree": 0}, "on_each_pair's_order": {"agree": 14, "disagree": 0, "too_close_to_tell": 7}, "mean_difference": 0.0353, "mean_absolute_difference_as_percent_of_the_mean_size": 14.1, "mean_absolute_difference_in_changes_between_members_as_percent_of_their_mean_size": 34.8}, "RPBE+D3(0) against r²SCAN+rVV10": {"on_each_member's_sign": {"agree": 7, "disagree": 0}, "on_each_pair's_order": {"agree": 8, "disagree": 3, "too_close_to_tell": 10}, "mean_difference": 0.018, "mean_absolute_difference_as_percent_of_the_mean_size": 12.7, "mean_absolute_difference_in_changes_between_members_as_percent_of_their_mean_size": 107.0}}}]}